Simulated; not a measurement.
{"material": "amorphous P₀.₇Ti₀.₃O₂.₃₅ on Ge₇Sn", "family": "amorphous insulators on silicon, germanium and other cubic channels", "design": {"channel": "Ge7Sn", "host": "P", "guest": "Ti", "share": 0.3, "nitrogen": 0}, "what": "one periodic stack of amorphous P₀.₇Ti₀.₃O₂.₃₅ and Ge₇Sn(001), with two interfaces", "formula": "Sn12Ti12Ge76O110P28", "method": "A stack is periodic, with two abrupt interfaces on Ge₇Sn(001), and has no native oxide, interlayer, hydrogen or fixed charge. The insulator has just enough extra anions to take the electrons of the faces' cut bonds. The channel is an unstrained, ordered cell of eight atoms, and not a random alloy. The insulator was melted and quenched between the faces by the learned potential PET-MAD, with every mass set to 25 u, under restraints that keep the channel whole, its back bonds free of anions, the anions apart and the film unpolarised. Then r²SCAN relaxed it for up to about eight steps at one k-point, with the channel's inner planes held, and lined up the two sides by the potentials at their atoms. The insulator's edges are medians over 6 cells of the glass alone, which PET-MAD quenched and r²SCAN relaxed. They are from PBE0 with 1/ε∞ of exact exchange, in one snapshot of PET-MAD's zero-point and 300 K vibrations. The channel's edges are HSE06's at r²SCAN's lattice, with the valence edge raised as spin–orbit coupling raises r²SCAN's. The code is our DFT code, but for the channel's lattice and spin–orbit shift and the glass's ε∞, which are VASP's.", "check_against_measurements": {"summary": "This method failed its check, against internal photoemission from one group on 12 channels and photoemission from seven groups on silicon. Between channels, a change in the insulator's conduction edge over the channel's valence edge was 0.68 eV off (root mean square), where 0.5 was allowed and predicting no change gives 0.70. A change of insulator was 0.69 eV off for electrons, against 0.64, and 0.87 for holes, against 0.92. Without silica, both were about twice as far off as predicting no change. Against internal photoemission, the conduction edges of insulators other than silica lay 0.5 eV too low on silicon, on average, and 0.5 eV too high on germanium. Barriers for holes were 0.7 eV too high on average, and Al₂O₃'s and HfO₂'s on silicon 0.9 to 2.3 eV too high. Nine of the alloy channels weren't compared, SiGe among them. The channel's gap, which the barrier for electrons subtracts, is unchecked, as are the density, the permittivity and the bonds.", "properties": {}}, "caveats": ["The potential feels no long-range field, and it sets where the ions near the interface end up, and so the interface's dipole. Melting eight pairs again in r²SCAN moved their mean barriers by up to 0.7 eV, and the standard errors leave that out.", "A stack has a gap if r²SCAN gives it over 0.3 eV at its one k-point. The others are averaged in, and the mean is unsound if they are the majority.", "By our own rule, a cell is partly crystallised if its cations' strongest Bragg peak is over half a perfect crystal's. Glassy ones have 0.15 to 0.4 of it, and some lie between.", "The hybrid's gaps of these glasses can miss those of real films by about 2 eV either way. Silica's is 9.9 eV against a measured 8.9 (Afanas'ev and Stesmans, 2000)."], "caution": "Some of these results are doubtful; see the notes after them.", "this_stack": {"electron_barrier_ev": null, "hole_barrier_ev": null, "r2scan_gap_at_one_k_point_ev": 0.29}, "mean_of_all_stacks": {"electron_barrier_ev": null, "hole_barrier_ev": null, "percent_with_a_gap": 40.0}, "partly_crystallised": false, "strongest_bragg_peak_of_the_cations": 0.213, "mean_atom_of_the_channel_faces": {"bonds_to_insulator_anions": 2.188, "bonds_to_insulator_cations": 0.062, "bonds_along_the_face": 0.0, "share_with_under_four_bonds": 0.0}, "largest_force_left_ev_angstrom": 0.091, "quench_ps": 14.1, "structure_from_learned_potential": {"lattice_angstrom": [[11.592, 0.0, 0.0], [0.0, 11.592, 0.0], [0.0, 0.0, 35.064]], "sites_fractional": [["Ge", 0.0016, 0.999, 0.4423], ["Ge", 0.1982, 0.2299, 0.4213], ["Ge", 0.003, 0.468, 0.412], ["Ge", 0.268, 0.7941, 0.4159], ["Ge", 0.4941, 0.9732, 0.4047], ["Ge", 0.7986, 0.2712, 0.414], ["Ge", 0.5059, 0.4748, 0.4128], ["Ge", 0.7817, 0.7994, 0.4174], ["Ge", 0.1254, 0.3605, 0.3684], ["Sn", 0.3704, 0.1433, 0.3794], ["Ge", 0.1121, 0.902, 0.3772], ["Sn", 0.3709, 0.6233, 0.3776], ["Ge", 0.6477, 0.3704, 0.373], ["Sn", 0.9005, 0.099, 0.3761], ["Ge", 0.637, 0.8706, 0.3663], ["Sn", 0.8813, 0.6294, 0.3788], ["Ge", 0.9982, 0.245, 0.3291], ["Ge", 0.2501, 0.0057, 0.3331], ["Ge", 0.0087, 0.7592, 0.3337], ["Ge", 0.2472, 0.4959, 0.3316], ["Ge", 0.5079, 0.2572, 0.3328], ["Ge", 0.7516, 0.0033, 0.329], ["Ge", 0.5012, 0.7456, 0.3308], ["Ge", 0.7532, 0.5044, 0.3317], ["Ge", 0.125, 0.125, 0.2906], ["Ge", 0.375, 0.375, 0.2906], ["Ge", 0.125, 0.625, 0.2906], ["Ge", 0.375, 0.875, 0.2906], ["Ge", 0.625, 0.125, 0.2906], ["Ge", 0.875, 0.375, 0.2906], ["Ge", 0.625, 0.625, 0.2906], ["Ge", 0.875, 0.875, 0.2906], ["Ge", 0.0041, 0.9959, 0.2507], ["Ge", 0.2459, 0.2541, 0.2507], ["Ge", 0.0041, 0.4959, 0.2507], ["Ge", 0.2459, 0.7541, 0.2507], ["Ge", 0.5041, 0.9959, 0.2507], ["Ge", 0.7459, 0.2541, 0.2507], ["Ge", 0.5041, 0.4959, 0.2507], ["Ge", 0.7459, 0.7541, 0.2507], ["Ge", 0.125, 0.375, 0.208], ["Sn", 0.375, 0.125, 0.208], ["Ge", 0.125, 0.875, 0.208], ["Sn", 0.375, 0.625, 0.208], ["Ge", 0.625, 0.375, 0.208], ["Sn", 0.875, 0.125, 0.208], ["Ge", 0.625, 0.875, 0.208], ["Sn", 0.875, 0.625, 0.208], ["Ge", 0.0041, 0.2541, 0.1653], ["Ge", 0.2459, 0.9959, 0.1653], ["Ge", 0.0041, 0.7541, 0.1653], ["Ge", 0.2459, 0.4959, 0.1653], ["Ge", 0.5041, 0.2541, 0.1653], ["Ge", 0.7459, 0.9959, 0.1653], ["Ge", 0.5041, 0.7541, 0.1653], ["Ge", 0.7459, 0.4959, 0.1653], ["Ge", 0.125, 0.125, 0.1253], ["Ge", 0.375, 0.375, 0.1253], ["Ge", 0.125, 0.625, 0.1253], ["Ge", 0.375, 0.875, 0.1253], ["Ge", 0.625, 0.125, 0.1253], ["Ge", 0.875, 0.375, 0.1253], ["Ge", 0.625, 0.625, 0.1253], ["Ge", 0.875, 0.875, 0.1253], ["Ge", 0.0129, 0.9922, 0.0842], ["Ge", 0.2459, 0.2518, 0.0834], ["Ge", 0.0036, 0.4962, 0.086], ["Ge", 0.2593, 0.742, 0.0877], ["Ge", 0.5008, 0.0039, 0.0849], ["Ge", 0.7567, 0.243, 0.0826], ["Ge", 0.5104, 0.4921, 0.0865], ["Ge", 0.7421, 0.761, 0.0855], ["Ge", 0.1148, 0.3677, 0.0426], ["Sn", 0.3852, 0.1371, 0.038], ["Ge", 0.1472, 0.8653, 0.0471], ["Sn", 0.3865, 0.6181, 0.0429], ["Ge", 0.6339, 0.3776, 0.045], ["Sn", 0.8995, 0.1207, 0.035], ["Ge", 0.6341, 0.8952, 0.0436], ["Sn", 0.8837, 0.6401, 0.0452], ["Ge", 0.9899, 0.2885, 0.9869], ["Ge", 0.2796, 0.9654, 0.002], ["Ge", 0.0474, 0.7322, 0.0034], ["Ge", 0.2242, 0.5094, 0.0061], ["Ge", 0.5185, 0.2745, 0.9955], ["Ge", 0.7922, 0.953, 0.9952], ["Ge", 0.5156, 0.7641, 0.0052], ["Ge", 0.7764, 0.488, 0.0052], ["P", 0.1699, 0.4364, 0.4807], ["P", 0.2321, 0.7151, 0.6645], ["Ti", 0.732, 0.151, 0.6625], ["P", 0.6348, 0.6032, 0.8597], ["O", 0.2869, 0.8768, 0.595], ["O", 0.4307, 0.3459, 0.5089], ["O", 0.7998, 0.1032, 0.8395], ["O", 0.3196, 0.9974, 0.6545], ["P", 0.7901, 0.0855, 0.5781], ["P", 0.8104, 0.1001, 0.7507], ["Ti", 0.1255, 0.8691, 0.9261], ["O", 0.2822, 0.7951, 0.9209], ["O", 0.0115, 0.3804, 0.9462], ["O", 0.4066, 0.9857, 0.9202], ["O", 0.6876, 0.4906, 0.8424], ["O", 0.5235, 0.2109, 0.5828], ["O", 0.4139, 0.3584, 0.4337], ["O", 0.9091, 0.0805, 0.4728], ["P", 0.1845, 0.8402, 0.7358], ["O", 0.8065, 0.1546, 0.6146], ["O", 0.693, 0.7072, 0.8373], ["O", 0.6008, 0.1922, 0.7081], ["O", 0.6029, 0.9996, 0.4429], ["O", 0.2065, 0.4366, 0.8142], ["O", 0.0623, 0.8812, 0.7473], ["O", 0.7229, 0.9629, 0.499], ["O", 0.6846, 0.9164, 0.8433], ["P", 0.3928, 0.4564, 0.9431], ["O", 0.3486, 0.7808, 0.6556], ["Ti", 0.7332, 0.7016, 0.9429], ["P", 0.194, 0.303, 0.8042], ["P", 0.5835, 0.914, 0.6566], ["O", 0.6838, 0.1211, 0.7665], ["Ti", 0.3776, 0.0295, 0.7077], ["Ti", 0.3787, 0.6669, 0.8822], ["O", 0.9714, 0.7967, 0.6011], ["O", 0.7889, 0.0473, 0.9564], ["Ti", 0.7735, 0.1244, 0.4929], ["O", 0.0544, 0.1592, 0.9521], ["O", 0.9152, 0.9616, 0.6502], ["O", 0.2729, 0.6016, 0.6814], ["P", 0.4594, 0.2478, 0.9128], ["O", 0.8983, 0.8729, 0.4388], ["O", 0.8216, 0.275, 0.9223], ["P", 0.6777, 0.0555, 0.8513], ["P", 0.2829, 0.14, 0.8649], ["O", 0.6754, 0.0589, 0.8948], ["O", 0.6419, 0.2041, 0.9788], ["O", 0.255, 0.9527, 0.7291], ["O", 0.2437, 0.75, 0.7571], ["O", 0.1982, 0.9647, 0.9607], ["O", 0.0991, 0.5084, 0.4503], ["O", 0.353, 0.1784, 0.706], ["P", 0.0737, 0.1298, 0.9107], ["O", 0.2742, 0.4379, 0.9618], ["O", 0.6685, 0.7937, 0.458], ["O", 0.0812, 0.4313, 0.8727], ["P", 0.3979, 0.863, 0.9285], ["O", 0.0704, 0.2678, 0.8077], ["O", 0.0762, 0.9667, 0.5985], ["O", 0.4098, 0.8509, 0.9756], ["O", 0.1131, 0.617, 0.8334], ["O", 0.8619, 0.9711, 0.58], ["O", 0.3987, 0.3719, 0.9074], ["O", 0.8817, 0.5422, 0.8123], ["P", 0.416, 0.4177, 0.4754], ["O", 0.5989, 0.7034, 0.969], ["O", 0.3966, 0.873, 0.4265], ["O", 0.7992, 0.8127, 0.9751], ["O", 0.1438, 0.7994, 0.534], ["O", 0.4233, 0.209, 0.9524], ["O", 0.3975, 0.0743, 0.4749], ["O", 0.8627, 0.3628, 0.0043], ["P", 0.5605, 0.1582, 0.7508], ["O", 0.1598, 0.7931, 0.6914], ["O", 0.4785, 0.7821, 0.9055], ["O", 0.5043, 0.6083, 0.8523], ["O", 0.5135, 0.8915, 0.4971], ["O", 0.2976, 0.4915, 0.475], ["O", 0.6585, 0.612, 0.9013], ["Ti", 0.9378, 0.361, 0.9015], ["O", 0.6334, 0.0393, 0.6499], ["O", 0.3319, 0.4903, 0.7423], ["O", 0.4889, 0.9032, 0.6206], ["O", 0.6626, 0.0439, 0.5729], ["O", 0.406, 0.1743, 0.8803], ["O", 0.815, 0.1195, 0.7075], ["P", 0.3581, 0.8976, 0.6305], ["O", 0.2688, 0.0284, 0.8472], ["O", 0.5041, 0.9278, 0.691], ["O", 0.5789, 0.1017, 0.8307], ["O", 0.1137, 0.536, 0.7266], ["P", 0.1646, 0.5029, 0.8511], ["O", 0.2836, 0.7449, 0.8469], ["O", 0.4962, 0.3761, 0.6945], ["O", 0.2556, 0.2798, 0.7681], ["O", 0.0057, 0.0435, 0.814], ["O", 0.6683, 0.8227, 0.6544], ["O", 0.5113, 0.5112, 0.4643], ["O", 0.2628, 0.2508, 0.8395], ["O", 0.2702, 0.5389, 0.8739], ["O", 0.2273, 0.7692, 0.4678], ["O", 0.8725, 0.8271, 0.8274], ["P", 0.5609, 0.1301, 0.5538], ["O", 0.6138, 0.1583, 0.5157], ["O", 0.4572, 0.0354, 0.5452], ["P", 0.6209, 0.3353, 0.6986], ["P", 0.8313, 0.4693, 0.8415], ["P", 0.4168, 0.9904, 0.505], ["P", 0.6307, 0.9106, 0.4742], ["O", 0.8479, 0.9796, 0.7619], ["P", 0.1502, 0.7456, 0.8447], ["Ti", 0.1301, 0.8179, 0.5875], ["O", 0.0021, 0.2023, 0.8823], ["O", 0.8628, 0.4954, 0.8843], ["Ti", 0.9293, 0.1838, 0.8223], ["O", 0.7891, 0.7965, 0.8947], ["O", 0.4094, 0.578, 0.929], ["Ti", 0.976, 0.9102, 0.7923], ["O", 0.6974, 0.3902, 0.726], ["O", 0.4876, 0.0506, 0.7497], ["O", 0.306, 0.9162, 0.5148], ["O", 0.1679, 0.7055, 0.627], ["O", 0.0299, 0.8038, 0.9589], ["O", 0.8974, 0.376, 0.4327], ["P", 0.2289, 0.5038, 0.7144], ["O", 0.1064, 0.9454, 0.4821], ["O", 0.5855, 0.2619, 0.9069], ["Ti", 0.7141, 0.1678, 0.9332], ["O", 0.1274, 0.4455, 0.5195], ["O", 0.1017, 0.8267, 0.816], ["O", 0.791, 0.5689, 0.962], ["O", 0.5011, 0.264, 0.7651], ["O", 0.7344, 0.2293, 0.4576], ["O", 0.8821, 0.1919, 0.7713], ["O", 0.2479, 0.3871, 0.6922], ["O", 0.8555, 0.3363, 0.8414], ["O", 0.1387, 0.6199, 0.9861], ["O", 0.1002, 0.1162, 0.4282], ["P", 0.7679, 0.8144, 0.8528], ["Ti", 0.3653, 0.3312, 0.7249], ["O", 0.2057, 0.1635, 0.9018], ["P", 0.9518, 0.9256, 0.6122], ["O", 0.1822, 0.309, 0.4654], ["O", 0.0972, 0.7663, 0.8838], ["O", 0.0571, 0.0018, 0.9023], ["P", 0.1908, 0.8577, 0.4978], ["O", 0.6798, 0.302, 0.6595], ["O", 0.4891, 0.4224, 0.9712], ["O", 0.8295, 0.1545, 0.544]]}, "structure_after_r2scan": {"lattice_angstrom": [[11.592, 0.0, 0.0], [0.0, 11.592, 0.0], [0.0, 0.0, 35.064]], "sites_fractional": [["Ge", 0.9719, 0.0144, 0.422], ["Ge", 0.1878, 0.2279, 0.4177], ["Ge", 0.9924, 0.4688, 0.4102], ["Ge", 0.2625, 0.7928, 0.4193], ["Ge", 0.4855, 0.9717, 0.4068], ["Ge", 0.7765, 0.2873, 0.4107], ["Ge", 0.4928, 0.4837, 0.4101], ["Ge", 0.7647, 0.7969, 0.4115], ["Ge", 0.1167, 0.3628, 0.3677], ["Sn", 0.3673, 0.1436, 0.3811], ["Ge", 0.1147, 0.8982, 0.3796], ["Sn", 0.3557, 0.6284, 0.377], ["Ge", 0.6346, 0.3851, 0.371], ["Sn", 0.867, 0.1258, 0.3699], ["Ge", 0.6213, 0.8737, 0.3651], ["Sn", 0.879, 0.6328, 0.3772], ["Ge", 0.9975, 0.2475, 0.3268], ["Ge", 0.2487, 0.0031, 0.3339], ["Ge", 0.0116, 0.7612, 0.3333], ["Ge", 0.2428, 0.4927, 0.3304], ["Ge", 0.5045, 0.2555, 0.3328], ["Ge", 0.7432, 0.9965, 0.3271], ["Ge", 0.4953, 0.743, 0.3299], ["Ge", 0.7538, 0.5067, 0.3303], ["Ge", 0.125, 0.125, 0.2906], ["Ge", 0.375, 0.375, 0.2906], ["Ge", 0.125, 0.625, 0.2906], ["Ge", 0.375, 0.875, 0.2906], ["Ge", 0.625, 0.125, 0.2906], ["Ge", 0.875, 0.375, 0.2906], ["Ge", 0.625, 0.625, 0.2906], ["Ge", 0.875, 0.875, 0.2906], ["Ge", 0.0041, 0.9959, 0.2507], ["Ge", 0.2459, 0.2541, 0.2507], ["Ge", 0.0041, 0.4959, 0.2507], ["Ge", 0.2459, 0.7541, 0.2507], ["Ge", 0.5041, 0.9959, 0.2507], ["Ge", 0.7459, 0.2541, 0.2507], ["Ge", 0.5041, 0.4959, 0.2507], ["Ge", 0.7459, 0.7541, 0.2507], ["Ge", 0.125, 0.375, 0.208], ["Sn", 0.375, 0.125, 0.208], ["Ge", 0.125, 0.875, 0.208], ["Sn", 0.375, 0.625, 0.208], ["Ge", 0.625, 0.375, 0.208], ["Sn", 0.875, 0.125, 0.208], ["Ge", 0.625, 0.875, 0.208], ["Sn", 0.875, 0.625, 0.208], ["Ge", 0.0041, 0.2541, 0.1653], ["Ge", 0.2459, 0.9959, 0.1653], ["Ge", 0.0041, 0.7541, 0.1653], ["Ge", 0.2459, 0.4959, 0.1653], ["Ge", 0.5041, 0.2541, 0.1653], ["Ge", 0.7459, 0.9959, 0.1653], ["Ge", 0.5041, 0.7541, 0.1653], ["Ge", 0.7459, 0.4959, 0.1653], ["Ge", 0.125, 0.125, 0.1253], ["Ge", 0.375, 0.375, 0.1253], ["Ge", 0.125, 0.625, 0.1253], ["Ge", 0.375, 0.875, 0.1253], ["Ge", 0.625, 0.125, 0.1253], ["Ge", 0.875, 0.375, 0.1253], ["Ge", 0.625, 0.625, 0.1253], ["Ge", 0.875, 0.875, 0.1253], ["Ge", 0.0094, 0.9964, 0.0844], ["Ge", 0.2398, 0.2548, 0.0836], ["Ge", 0.9997, 0.4994, 0.0865], ["Ge", 0.2568, 0.7434, 0.0878], ["Ge", 0.4965, 0.0071, 0.0851], ["Ge", 0.7525, 0.2442, 0.082], ["Ge", 0.5069, 0.4941, 0.0867], ["Ge", 0.7387, 0.7632, 0.0856], ["Ge", 0.1071, 0.3711, 0.0426], ["Sn", 0.3742, 0.1364, 0.0376], ["Ge", 0.14, 0.865, 0.0482], ["Sn", 0.3806, 0.6174, 0.0418], ["Ge", 0.6254, 0.3776, 0.0449], ["Sn", 0.8922, 0.1179, 0.0344], ["Ge", 0.6239, 0.8948, 0.0437], ["Sn", 0.8752, 0.6378, 0.0452], ["Ge", 0.9771, 0.2903, 0.9887], ["Ge", 0.2665, 0.9661, 0.0027], ["Ge", 0.0371, 0.7336, 0.0057], ["Ge", 0.2132, 0.5137, 0.0069], ["Ge", 0.505, 0.276, 0.9969], ["Ge", 0.7754, 0.9548, 0.996], ["Ge", 0.501, 0.7703, 0.0052], ["Ge", 0.7661, 0.4882, 0.0058], ["P", 0.1593, 0.4312, 0.4782], ["P", 0.2034, 0.6946, 0.6654], ["Ti", 0.7465, 0.0973, 0.6559], ["P", 0.6179, 0.6034, 0.8604], ["O", 0.2674, 0.8628, 0.5981], ["O", 0.4185, 0.3274, 0.5015], ["O", 0.7773, 0.1046, 0.8404], ["O", 0.3028, 0.9792, 0.658], ["P", 0.7873, 0.0931, 0.5706], ["P", 0.7864, 0.086, 0.7513], ["Ti", 0.1053, 0.8732, 0.9289], ["O", 0.2583, 0.7974, 0.9246], ["O", 0.9961, 0.3816, 0.9467], ["O", 0.3796, 0.9882, 0.9189], ["O", 0.6691, 0.4917, 0.8422], ["O", 0.5217, 0.2155, 0.5758], ["O", 0.4014, 0.3612, 0.4273], ["O", 0.8954, 0.0839, 0.4617], ["P", 0.1577, 0.8138, 0.7389], ["O", 0.8043, 0.1559, 0.6081], ["O", 0.676, 0.7078, 0.838], ["O", 0.5589, 0.141, 0.7093], ["O", 0.603, 0.9932, 0.4426], ["O", 0.1793, 0.4414, 0.8128], ["O", 0.0387, 0.8655, 0.7487], ["O", 0.7304, 0.9567, 0.4965], ["O", 0.6658, 0.9168, 0.8429], ["P", 0.3783, 0.4587, 0.9441], ["O", 0.3208, 0.7612, 0.6585], ["Ti", 0.717, 0.7052, 0.944], ["P", 0.1701, 0.3062, 0.8045], ["P", 0.5656, 0.8815, 0.6597], ["O", 0.6592, 0.0979, 0.7672], ["Ti", 0.3573, 0.0057, 0.712], ["Ti", 0.3637, 0.6643, 0.8822], ["O", 0.9463, 0.7983, 0.598], ["O", 0.772, 0.0464, 0.9562], ["Ti", 0.7657, 0.1236, 0.4851], ["O", 0.0302, 0.1613, 0.9517], ["O", 0.8743, 0.9683, 0.6429], ["O", 0.2418, 0.5751, 0.6777], ["P", 0.4422, 0.25, 0.9132], ["O", 0.8818, 0.8796, 0.4271], ["O", 0.8037, 0.2741, 0.9214], ["P", 0.6561, 0.0551, 0.8522], ["P", 0.2611, 0.1475, 0.8652], ["O", 0.6538, 0.0556, 0.8955], ["O", 0.6257, 0.2041, 0.9784], ["O", 0.2386, 0.9179, 0.7309], ["O", 0.2086, 0.7214, 0.7614], ["O", 0.1787, 0.9718, 0.9627], ["O", 0.0894, 0.5066, 0.4485], ["O", 0.3204, 0.1515, 0.7108], ["P", 0.0531, 0.1311, 0.9107], ["O", 0.2593, 0.4403, 0.9624], ["O", 0.6686, 0.7871, 0.4556], ["O", 0.0628, 0.4326, 0.8728], ["P", 0.3737, 0.8665, 0.9289], ["O", 0.0463, 0.2692, 0.8067], ["O", 0.0631, 0.96, 0.6029], ["O", 0.3935, 0.8601, 0.976], ["O", 0.0926, 0.6219, 0.8356], ["O", 0.865, 0.9803, 0.5716], ["O", 0.3847, 0.3757, 0.9083], ["O", 0.8632, 0.5408, 0.8118], ["P", 0.4045, 0.4094, 0.4707], ["O", 0.5781, 0.7144, 0.9668], ["O", 0.404, 0.8535, 0.4249], ["O", 0.7845, 0.8131, 0.9762], ["O", 0.1431, 0.7858, 0.5368], ["O", 0.407, 0.2109, 0.9526], ["O", 0.3887, 0.0443, 0.4738], ["O", 0.8421, 0.3573, 0.0011], ["P", 0.5319, 0.1291, 0.7537], ["O", 0.1318, 0.7646, 0.6944], ["O", 0.4532, 0.7853, 0.9054], ["O", 0.4873, 0.6093, 0.852], ["O", 0.5228, 0.8805, 0.4981], ["O", 0.2875, 0.4844, 0.4723], ["O", 0.6408, 0.6123, 0.9018], ["Ti", 0.9217, 0.3606, 0.9028], ["O", 0.634, 0.9948, 0.6483], ["O", 0.3224, 0.4701, 0.7368], ["O", 0.4683, 0.8767, 0.6243], ["O", 0.6613, 0.0463, 0.5681], ["O", 0.3845, 0.181, 0.8802], ["O", 0.7918, 0.0956, 0.7078], ["P", 0.3378, 0.8785, 0.6341], ["O", 0.2473, 0.0398, 0.845], ["O", 0.4907, 0.9129, 0.6938], ["O", 0.557, 0.1011, 0.8316], ["O", 0.0989, 0.5059, 0.7279], ["P", 0.1449, 0.5052, 0.8511], ["O", 0.2641, 0.7483, 0.8501], ["O", 0.4788, 0.3281, 0.6904], ["O", 0.2363, 0.2773, 0.7699], ["O", 0.9839, 0.045, 0.8136], ["O", 0.6362, 0.7784, 0.6595], ["O", 0.5002, 0.5045, 0.4624], ["O", 0.2352, 0.2615, 0.8418], ["O", 0.2541, 0.5376, 0.8727], ["O", 0.2287, 0.7579, 0.4702], ["O", 0.8554, 0.8262, 0.8295], ["P", 0.5561, 0.1283, 0.5486], ["O", 0.6036, 0.147, 0.5092], ["O", 0.4557, 0.0289, 0.5443], ["P", 0.599, 0.2728, 0.6958], ["P", 0.8127, 0.4678, 0.841], ["P", 0.4175, 0.9701, 0.5059], ["P", 0.6353, 0.9032, 0.4735], ["O", 0.8289, 0.968, 0.7638], ["P", 0.1308, 0.7491, 0.8478], ["Ti", 0.1129, 0.8083, 0.5881], ["O", 0.9838, 0.2034, 0.8815], ["O", 0.8447, 0.4922, 0.8837], ["Ti", 0.9051, 0.1855, 0.8218], ["O", 0.7673, 0.8008, 0.8959], ["O", 0.3928, 0.5803, 0.9294], ["Ti", 0.9575, 0.9082, 0.7946], ["O", 0.6771, 0.3265, 0.7232], ["O", 0.4562, 0.0234, 0.7572], ["O", 0.3201, 0.8857, 0.5194], ["O", 0.1387, 0.6952, 0.6277], ["O", 0.0118, 0.806, 0.9616], ["O", 0.8877, 0.3756, 0.4304], ["P", 0.2108, 0.4755, 0.7122], ["O", 0.1258, 0.946, 0.4871], ["O", 0.5681, 0.2605, 0.9062], ["Ti", 0.6967, 0.1666, 0.9334], ["O", 0.1178, 0.4395, 0.5171], ["O", 0.0863, 0.8324, 0.819], ["O", 0.7695, 0.5701, 0.9625], ["O", 0.4765, 0.2408, 0.7653], ["O", 0.7143, 0.2331, 0.4528], ["O", 0.8537, 0.183, 0.7708], ["O", 0.2279, 0.3579, 0.6914], ["O", 0.8329, 0.3351, 0.839], ["O", 0.128, 0.6236, 0.9867], ["O", 0.1089, 0.1009, 0.4235], ["P", 0.7482, 0.8157, 0.8538], ["Ti", 0.3517, 0.3071, 0.7248], ["O", 0.1856, 0.1647, 0.9027], ["P", 0.9327, 0.9275, 0.6073], ["O", 0.1685, 0.3051, 0.4621], ["O", 0.0757, 0.7694, 0.8864], ["O", 0.0379, 0.0029, 0.9025], ["P", 0.1954, 0.8495, 0.5008], ["O", 0.6597, 0.2327, 0.6582], ["O", 0.4746, 0.4256, 0.9721], ["O", 0.8225, 0.1611, 0.536]]}, "definitions": "The barrier for holes is the channel's valence edge less the insulator's, and that for electrons is the insulator's conduction edge less the channel's. By our own rule, the glass's valence edge passes over one filled level for every 20 anions, which in oxides usually puts it 0.2 to 0.7 eV under the highest, and with nitrogen can put it further. Its conduction edge passes over up to as many empty levels that are spread over fewer than ten atoms.", "notes_on_the_results": {"caveats": ["The channel has next to no gap in this calculation, and any that the real one has would lower the barrier for electrons."], "why_null": "Most of this design's stacks have no gap, so charge can cross their interfaces and pin the line-up. The mean barriers are left null, as are those of each stack with no gap."}, "run_times": ["r²SCAN and HSE06 on the channel's crystal in our DFT code (8 atoms): 55 s on 16 vCPUs (Intel Xeon).", "melt, quench and vibrations of the glass with PET-MAD, 6 runs (107 atoms): 1,302 to 2,799 s each on 4 vCPUs (AMD EPYC, Intel Xeon).", "r²SCAN relaxation of the glass in our DFT code, 6 runs (107 atoms): 359 to 962 s each on 16 vCPUs (AMD EPYC).", "levels of the glass in our DFT code, once with HSE06 and twice with dielectric-dependent PBE0, 6 runs (107 atoms): 219 to 554 s each on 16 vCPUs (AMD EPYC, Intel Xeon).", "melt and quench of the insulator on the channel with PET-MAD, 10 runs (238 atoms): 815 to 1,969 s each on 16 vCPUs (AMD EPYC, Intel Xeon).", "r²SCAN relaxation of the stack in our DFT code, 10 runs (238 atoms): 345 to 778 s each on 16 vCPUs (AMD EPYC, Intel Xeon)."]}